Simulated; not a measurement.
{"formula": "Tm2Te5", "space_group": "Cmcm", "property": "plasma frequency and Fermi velocity", "method": {"name": "r²SCAN+rVV10", "program": "Our DFT code and BoltzTraP2 26.3.1", "known_error": "In our tests on 28 metals, its plasma frequencies missed the measured ones by 13% in the median and were mostly too high, most of all in the magnets Fe and FeSn, at 1.7 and 2.6 times the measured."}, "notes": ["BoltzTraP2 interpolated the bands from 11820 irreducible k-points. The sums over the Fermi surface are at 300 K, without spin–orbit coupling. The plasma frequency is Drude's, unscreened. All electrons are taken to have one mean free path λ, which isn't calculated. Correlations that make electrons heavier are left out.", "The remaining notes are on the crystal's structure and ground state.", "Tm is calculated as trivalent, with its 4f electrons held in the core, so their moment and levels are left out. Its PAW file is pslibrary's, regenerated with an added f projector that was set by agreement with VASP.", "The ground state's values with spin–orbit coupling are our DFT code's without it, plus the changes that VASP finds in r²SCAN, since our DFT code can't add it with our PAW files that hold 4f electrons in the core."], "caution": "Some of these results are doubtful; see the notes after them.", "values": {"plasma_frequency_eV": 5.71, "rms_fermi_velocity_1e5_m_per_s": 15.1, "resistivity_times_mean_free_path_1e-16_ohm_m2": 23.0, "lowest_plasma_frequency_eV": 0.16, "highest_plasma_frequency_eV": 7.03, "resistivity_times_mean_free_path_along_best_axis_1e-16_ohm_m2": 15.2, "resistivity_times_mean_free_path_along_worst_axis_1e-16_ohm_m2": null}, "structure": {"cell": {"a": 4.338, "b": 42.94, "c": 4.315}, "sites": [["Tm", "4c", 0, 0.0994, 0.25], ["Tm", "4c", 0, 0.3072, 0.25], ["Te", "4c", 0, 0.1733, 0.25], ["Te", "4c", 0, 0.3787, 0.25], ["Te", "4c", 0, 0.5434, 0.25], ["Te", "4c", 0, 0.7502, 0.25], ["Te", "4c", 0, 0.9567, 0.25]], "relaxed_in": "r²SCAN+rVV10", "starting_structure": "a calculated one from the Materials Project"}, "ground_state": {"method": "r²SCAN+rVV10", "program": "our DFT code", "energy_above_hull_meV_per_atom": 28, "magnetic_order_without_4f_moments": "none"}, "notes_on_the_results": {"notes": ["The plasma frequency is 7.03 eV along a, 6.97 along c and 0.16 along b, with a root mean square of 5.71. On their own k-mesh, these sums have 0.16 states per eV and atom at the Fermi level.", "The resistivity times λ is 15.2 × 10⁻¹⁶ Ω m² along a, 15.4 along c and 23000 along b, with a harmonic mean of 23.0. A product of over 999 isn't given as a value, since it is only rough, and the k-mesh's noise can make it far too low.", "A plasma frequency under 0.2 eV may be mostly the k-mesh's noise."]}, "run_times": {"this_property": ["Our DFT code, r²SCAN+rVV10 single point with band energies, 25 runs (14 atoms, 108 k-points): from 18 s (bands at 50 k-points) to 2.4 min (bands at 1,313 k-points) on 16 vCPUs (AMD EPYC), summing to 38 min.", "BoltzTraP2, band interpolation and Boltzmann transport, 5 runs (14 atoms, 6 bands): from 6 s (50 irreducible k-points) to 19 s (1,661 irreducible k-points) on 4 vCPUs (AMD EPYC), summing to 47 s.", "BoltzTraP2, band interpolation and Boltzmann transport, 2 runs (14 atoms, 6 bands): 81 s (4,535 irreducible k-points) and 14 min (11,820 irreducible k-points) on 32 vCPUs.", "Together these used 18 vCPU-hours."]}}